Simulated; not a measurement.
{"formula": "LaCrO3", "space_group": "Pnma", "property": "lattice thermal conductivity", "of": {"temperature_K": 600}, "method": {"name": "the phonons' Boltzmann equation with three-phonon, four-phonon and isotope scattering but none by spins, and wave-like tunnelling between branches, on forces from r²SCAN+U", "program": "The DFT code, phono3py 4.13 and FourPhonon 1.3, with our own scripts for the force constants", "known_error": "In our test of r²SCAN near 300 K on 7 crystals with such strongly damped phonons, it was typically a factor of 1.4 from the measured value, and mostly too low. None of those was a metal or a magnet, or held hydrogen."}, "notes": ["The conductivity is a mean over directions, for the perfect lattice as it is at 0 K, whether or not that survives to this temperature.", "The force constants were fitted to the forces in 70 randomly displaced supercells, with Born charges found by perturbation theory with PBEsol+U, on the crystal as relaxed in that, with a U of 2.8 eV on Cr.", "The forces are those of the antiferromagnetic state that was calculated, at 0 K. Heat that the spins carry is left out, and so is their scattering of phonons. That scattering would lower the lattice's part, above all where the spins are disordered. In our test at 300 K, MnF₂, MnO and MnTe, and NiO and Fe₂O₃ with a U, came out at 0.7 to 1.4 times their measured conductivities, but Cr₂O₃ at 3.4 times.", "The strongest bonds set the cubic forces' share, which says little of a loosely held atom.", "The carriers' medians are weighted by the heat that each mode carries, and that of the free path needn't be the product of the other two. These medians follow whichever modes still carry the heat, so more scattering can raise them.", "Branches are counted from the lowest at each wavevector.", "The phonons' mesh has 315 wavevectors, and a listed mode's share of the heat is that of all its equivalent wavevectors together. The modes nearest Γ also stand for the longer waves that the mesh misses, so their shares, and those of the lowest frequencies, depend on the mesh.", "Tunnelling between branches is in the conductivity, and is left out of the shares of the heat and of the medians.", "The grains' walls are taken to scatter every phonon. The values by axis within one grain have the bulk crystal's tunnelling.", "An element's sites are numbered in the order in which the structure lists them.", "The heat capacity and the diffusivity too are the vibrations' alone.", "Wavevectors q are in the reciprocal axes of the conventional cell.", "The remaining notes are on the crystal's structure and ground state.", "In our tests on oxides, the gap in r²SCAN with a U missed measured ones by 0.5 eV on average, and was about as often too wide as too narrow.", "r²SCAN+U can choose the wrong magnetic order, or give one to a crystal that really has none."], "caution": "Some of these results are doubtful; see the notes after them.", "structure": {"cell": {"a": 5.498, "b": 7.776, "c": 5.518}, "sites": [["La", "4c", 0.0242, 0.25, 0.4949], ["Cr", "4a", 0, 0, 0], ["O", "4c", 0.4902, 0.25, 0.5687], ["O", "8d", 0.222, 0.5366, 0.7223]], "relaxed_in": "r²SCAN+U (U = 1 eV on Cr)", "starting_structure": "a measured one from the Crystallography Open Database"}, "values": {"conductivity_W_per_m_K": 3.2, "conductivity_by_axis_W_per_m_K": {"a": 3.5, "b": 2.8, "c": 3.5}, "isotopically_pure_conductivity_W_per_m_K": 3.2, "conductivity_in_100_nm_grains_W_per_m_K": 2.5, "conductivity_by_axis_within_one_100_nm_grain_W_per_m_K": {"a": 2.7, "b": 2.2, "c": 2.7}, "frequency_below_which_heat_is_carried_in_100_nm_grains_cm-1": {"50%": 73, "90%": 335}, "percent_of_heat_by_the_lowest_three_branches_in_100_nm_grains": 59, "lattice_thermal_diffusivity_mm2_per_s": 0.98, "isochoric_heat_capacity_MJ_per_m3_K": 3.28, "heat_carriers": {"median_free_path_nm": 22, "median_speed_km_per_s": 3.3, "median_lifetime_ps": 6.0, "percent_of_heat_capacity_that_carries_half_the_heat": 0.43}, "frequency_below_which_heat_is_carried_cm-1": {"50%": 60, "90%": 298}, "percent_of_heat_by_frequency_cm-1": {"0 to 50": 37, "50 to 100": 35, "100 to 150": 5, "150 to 200": 3, "200 to 250": 5, "250 to 300": 6, "300 to 350": 3, "350 to 400": 2, "over 400": 5}, "percent_of_heat_by_branch": {"1": 28, "2": 27, "3": 14, "4": 3, "5": 1, "6": 2, "7 to 60": 26}, "modes_that_carry_the_most_heat": [{"branch": 1, "at": "q = (1/9, 0, 0)", "equivalent_wavevectors": 2, "frequency_cm-1": 25, "speed_km_per_s": 3.6, "lifetime_ps": 49, "percent_of_heat": 3.9}, {"branch": 3, "at": "q = (0, 0, 1/7)", "equivalent_wavevectors": 2, "frequency_cm-1": 58, "speed_km_per_s": 6.2, "lifetime_ps": 11, "percent_of_heat": 3.8}, {"branch": 1, "at": "q = (0, 0, 1/7)", "equivalent_wavevectors": 2, "frequency_cm-1": 32, "speed_km_per_s": 3.6, "lifetime_ps": 30, "percent_of_heat": 3.3}, {"branch": 3, "at": "q = (1/9, 0, 0)", "equivalent_wavevectors": 2, "frequency_cm-1": 43, "speed_km_per_s": 5.8, "lifetime_ps": 16, "percent_of_heat": 3.2}, {"branch": 1, "at": "q = (0, 1/5, 0)", "equivalent_wavevectors": 2, "frequency_cm-1": 31, "speed_km_per_s": 3.5, "lifetime_ps": 29, "percent_of_heat": 3.1}, {"branch": 2, "at": "q = (0, 0, 1/7)", "equivalent_wavevectors": 2, "frequency_cm-1": 34, "speed_km_per_s": 3.7, "lifetime_ps": 26, "percent_of_heat": 3.1}, {"branch": 2, "at": "q = (1/9, 0, 0)", "equivalent_wavevectors": 2, "frequency_cm-1": 27, "speed_km_per_s": 3.9, "lifetime_ps": 30, "percent_of_heat": 2.8}, {"branch": 2, "at": "q = (1/9, 0, 1/7)", "equivalent_wavevectors": 4, "frequency_cm-1": 40, "speed_km_per_s": 3.5, "lifetime_ps": 16, "percent_of_heat": 2.7}], "heat_capacity_weighted_anharmonic_linewidth_percent_of_frequency": 4.2, "cubic_forces_at_classical_thermal_displacements_percent_of_harmonic": 19, "four_phonon_percent_of_heat_carrying_phonons_scattering": 11, "tunnelling_percent_of_conductivity": 18}, "ground_state": {"method": "r²SCAN+U", "program": "dft", "energy_above_hull_meV_per_atom": 0, "magnetic_order": "antiferromagnetic"}, "notes_on_the_results": {"notes": ["The conductivity would be 11% higher without four-phonon scattering, and 1% lower in the relaxation-time approximation.", "Our own correction for the longest sound waves, which phono3py's mesh samples poorly, gives 15% of the conductivity.", "Tunnelling isn't calculated again for the mean values without four-phonon scattering, with one isotope of each element and in grains, but is held at 0.59 W/(m K).", "By the fitted force constants, the lowest optical mode at Γ is 76 cm⁻¹, moving the atoms mostly along a, with 82% of its kinetic energy on La and 18% on O (18% on O2); and the lowest mode of the waves that double the cell, at q = (0, 1/2, 0), is 62 cm⁻¹, moving the atoms mostly along a, with 77% of its kinetic energy on La and 16% on O (16% on O2).", "At 600 K its phonons are strongly damped. Heat then also shifts their frequencies, which is left out, and can change the value by a third or more.", "A separate calculation of its harmonic spectrum, by frozen waves, found no imaginary mode at its own wavevectors."]}, "run_times": {"this_property": ["Drawing of randomly displaced supercells: 2 s on 4 vCPUs (Intel Xeon).", "r²SCAN+U single point, 74 runs (spin-polarised): from 19 s (60 atoms, 6 k-points) to 79 s (100 atoms, 2×2×2 k-mesh) on 16 vCPUs (AMD EPYC), summing to 48 min.", "PBEsol+U single point (20 atoms, 36 k-points, spin-polarised): 11 s on 4 vCPUs (AMD EPYC).", "PBEsol+U single point (20 atoms, 200 k-points, spin-polarised): 16 s on 16 vCPUs (AMD EPYC).", "PBEsol+U relaxation (20 atoms, 36 k-points, spin-polarised, 6 steps): 17 s on 16 vCPUs (Intel Xeon).", "PBEsol+U single point with band energies, 3 runs (20 atoms, 200 k-points, spin-polarised): from 14 s (bands at 26 k-points) to 25 s (bands at 92 k-points) on 16 vCPUs (AMD EPYC), summing to 54 s.", "PBEsol+U DFPT permittivity and Born charges with their ground state (20 atoms, 72 k-points, 288-point k-mesh for the field's response in a reduced basis, spin-polarised): 6.8 min on 16 vCPUs (AMD EPYC).", "phono3py and FourPhonon, phonon Boltzmann transport with three-phonon scattering and randomly sampled four-phonon processes, after a fit of force constants to given forces (20 atoms, 315 three-phonon q-points): 5.1 min on 16 vCPUs (Intel Xeon).", "Together these used 16 vCPU-hours."]}}